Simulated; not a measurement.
{"formula": "In2TeSe4", "space_group": "I4/m", "property": "infrared spectrum", "method": {"name": "r²SCAN+rVV10, from the harmonic vibrations at Γ and the Born charges, with the response to a field in r²SCAN", "program": "dft", "known_error": "In our tests of r²SCAN on 200 measured infrared and Raman lines of 41 crystals, half of the frequencies were within 1.6% and nine in ten within 7%, soft ones worst, but no intensity was compared with a measurement."}, "notes": ["By symmetry, the optical modes are 2Ag + 3Bg + 2Eg, seen in Raman spectra alone; 2Au + 3Eu, seen in infrared spectra alone; and Bu, seen in neither.", "The lines are at their harmonic, transverse frequencies. Stability away from Γ wasn't calculated. Only some are described one by one, mostly the strongest. Intensities are areas, averaged over directions and for a mole of the formula as it's written. A relative one has the largest as 100, and is null where symmetry forbids the line. Brackets give the direction of the field that is absorbed. Only the main shares of the kinetic energy are given. A line with no motion named may still stretch bonds.", "The values leave out spin–orbit coupling.", "The remaining notes are on the crystal's structure and ground state.", "The gap in r²SCAN+rVV10 is typically 20 to 30% too narrow, by our tests."], "structure": {"cell": {"a": 7.566, "c": 6.967}, "sites": [["In", "4d", 0, 0.5, 0.25], ["Te", "2a", 0, 0, 0], ["Se", "8h", 0.1891, 0.3236, 0]], "relaxed_in": "r²SCAN+rVV10", "starting_structure": "a calculated one from the Alexandria database"}, "values": {"infrared_active_lines": 5, "strongest_line_cm-1": 113, "its_intensity_km_per_mol": 1121, "total_intensity_km_per_mol": 1898, "highest_polar_longitudinal_frequency_cm-1": 224, "lines": [{"frequency_cm-1": 52, "symmetry": "Eg", "relative_intensity": null, "raman_active": true, "kinetic_energy": "In 70%, Se 30%"}, {"frequency_cm-1": 97, "symmetry": "Au (∥ c)", "relative_intensity": 2, "raman_active": false, "kinetic_energy": "Te 79%, In 17%"}, {"frequency_cm-1": 113, "symmetry": "Eu (⊥ c)", "relative_intensity": 100, "raman_active": false, "kinetic_energy": "Se 51%, Te 48%"}, {"frequency_cm-1": 194, "symmetry": "Au (∥ c)", "relative_intensity": 31, "raman_active": false, "kinetic_energy": "In 49%, Se 48%", "motion": "stretches In–Se"}, {"frequency_cm-1": 196, "symmetry": "Eu (⊥ c)", "relative_intensity": 35, "raman_active": false, "kinetic_energy": "Se 60%, In 36%", "motion": "stretches In–Se"}, {"frequency_cm-1": 244, "symmetry": "Bg", "relative_intensity": null, "raman_active": true, "kinetic_energy": "Se 57%, In 43%", "motion": "stretches In–Se"}], "all_absorbing_lines_cm-1": [78, 97, 113, 194, 196], "their_relative_intensities": [1, 2, 100, 31, 35]}, "ground_state": {"method": "r²SCAN+rVV10", "program": "dft", "energy_above_hull_meV_per_atom": 0, "magnetic_order": "none"}, "notes_on_the_results": {"notes": ["The Born charges, as means over directions and each element's atoms, are 3.07 for In, 3.14 for Te and −2.32 for Se."]}, "run_times": {"this_property": ["r²SCAN+rVV10 finite-difference Γ-point phonons with their ground state (7 atoms, 72 k-points): 75 s on 16 vCPUs (AMD EPYC).", "r²SCAN DFPT permittivity and Born charges with their ground state (7 atoms, 72 k-points, 480-point k-mesh for the field's response in a reduced basis): 2.5 min on 16 vCPUs (AMD EPYC).", "Together these used 61 vCPU-minutes."]}}